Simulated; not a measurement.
{"formula": "Ba2IrAgZn6", "space_group": "Fm-3m", "property": "Mössbauer parameters", "of": {"nucleus": "193Ir"}, "method": {"name": "r²SCAN", "program": "dft", "known_error": "In our tests its isomer shifts missed 7 measured ones by 0.12 mm/s on average, of a range of 2.5, but none was in an alloy."}, "notes": ["The parameters are for atoms at rest. They are calculated with harder PAW data than usual. Velocities are for the γ ray of 73 keV.", "The isomer shift is against Ir metal, from the density at the nucleus by a straight line that is fitted to the measured shifts of 7 sites. So few sites make the known error itself unsure, and five of them are complex ions, which we calculated in salts of our own choice.", "The values leave out spin–orbit coupling."], "structure": {"cell": {"a": 9.833}, "sites": [["Ba", "8c", 0.25, 0.25, 0.25], ["Ir", "4a", 0, 0, 0], ["Ag", "4b", 0.5, 0.5, 0.5], ["Zn", "24e", 0.2458, 0, 0]], "relaxed_in": "r²SCAN", "starting_structure": "a calculated one from the Alexandria database"}, "values": {"sites": {"Ir": {"isomer_shift_mm_per_s": 0.55, "quadrupole_splitting_mm_per_s": 0}}}, "ground_state": {"method": "r²SCAN", "program": "dft", "energy_above_hull_meV_per_atom": 94, "magnetic_order": "none"}, "notes_on_the_results": {"notes": ["By Löwdin's projections, Ir's d orbitals hold 8.56 electrons. These counts move charge from anions to cations, so they compare only between sites with like neighbours, and to about 0.03 electron."]}, "run_times": {"this_property": ["r²SCAN single point with electric field gradients (10 atoms, 12×12×12 k-mesh, 800 eV cutoff): 40 s on 16 vCPUs (Intel Xeon).", "r²SCAN single point with electric field gradients (10 atoms, 9×9×9 k-mesh, 800 eV cutoff): 93 s on 4 vCPUs (Intel Xeon).", "r²SCAN single point (10 atoms, 7×7×7 k-mesh): 20 s on 4 vCPUs (Intel Xeon).", "Together these used 18 vCPU-minutes."]}}